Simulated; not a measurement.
{"formula": "CsRbPdF4", "space_group": "Pmmm", "property": "refractive index and optical absorption", "method": {"name": "r²SCAN by independent particles, moved to HSE06's gap, without excitons, local fields, phonons or spin–orbit coupling", "program": "dft", "known_error": "In our tests on 54 crystals with direct gaps over 1.2 eV, it missed the refractive index measured below the gap by 3% on average, while Abbe numbers were about a quarter too high, and absorption near the edge was often only half the measured."}, "notes": ["If this gap lies between the filled and the empty d levels of Pd, excitations within that shell can absorb light far below it.", "The onsets share the error of HSE06's gap. We have no test on such crystals, and in our tests on nine compounds of Pd, Pt or Ir without moments, none an oxide, fluoride or chloride, HSE06 missed the measured gap by 0.3 eV on average, either way.", "Coordinates of k are in the reciprocal axes of the conventional cell.", "The remaining notes are on the crystal's structure and ground state.", "In our tests on compounds of Rh, Ir, Pd, Pt or Au with oxygen or a halogen, the gap in r²SCAN was typically 30 to 50% narrower than HSE06's, which may itself be too wide."], "structure": {"cell": {"a": 3.821, "b": 6.249, "c": 6.649}, "sites": [["Cs", "1a", 0, 0, 0], ["Rb", "1g", 0, 0.5, 0.5], ["Pd", "1d", 0.5, 0, 0.5], ["F", "4v", 0.5, 0.2252, 0.2924]], "relaxed_in": "r²SCAN", "starting_structure": "a calculated one from the Open Quantum Materials Database"}, "values": {"refractive_index_at_long_wavelengths": 1.52, "electronic_permittivity": 2.31, "refractive_index_at_589_nm": 1.53, "refractive_index_at_589_nm_by_polarisation": {"along a": 1.52, "along b": 1.54, "along c": 1.54}, "birefringence_at_long_wavelengths": 0.028, "birefringence_at_589_nm": 0.03, "abbe_number": 52, "onset_of_direct_absorption_at_1_per_μm_eV": 6.72, "onset_above_band_gap_eV": 2.74, "onset_of_direct_absorption_at_10_per_μm_eV": 6.89, "direct_absorption_at_589_nm_per_μm": 0, "efficiency_of_an_ideal_solar_cell_0.5_μm_thick_by_direct_absorption_percent": 0.0}, "ground_state": {"method": "r²SCAN", "program": "dft", "energy_above_hull_meV_per_atom": 2, "magnetic_order": "none"}, "notes_on_the_results": {"notes": ["Every transition is moved up by 1.78 eV, which makes the least direct gap 3.98 eV, as in HSE06. That is also its band gap.", "The transition across r²SCAN's least direct gap, at the zone-boundary point k = (0.5, 0.5, 0.5), is forbidden or nearly so: its Kane energy 2|p|²/m is under 0.01 eV. No transition at that point up to 3.0 eV higher has a mean Kane energy of 1 eV.", "Direct absorption that is under 1 per μm, but can still matter in a thick piece, begins at the least direct gap of 3.98 eV.", "Some polarisation reaches 1 per μm at 6.70 eV, and at 7.07 eV all of them do, a spread of 0.36 eV. By axis, it is first reached at 6.70 eV along a, 6.81 eV along b and 7.07 eV along c.", "Up to 11 eV, the mean ε₂, smoothed by 0.1 eV, has peaks of 2.8 at 7.3 eV and 6.6 at 8.1 eV."]}, "run_times": {"this_property": ["HSE06 single point with band energies (7 atoms, 72 k-points, bands at 4 k-points): 14 s on 16 vCPUs (Intel Xeon).", "r²SCAN single point with independent-particle optics (7 atoms, 108 k-points, 68 bands, k·p interpolation between the k-points): 65 s on 4 vCPUs (Intel Xeon).", "r²SCAN single point with independent-particle optics (7 atoms, 108 k-points, 1 k-point for the optics, 18 empty bands): 12 s on 4 vCPUs (Intel Xeon).", "Together these used 8.9 vCPU-minutes."]}}